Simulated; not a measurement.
{"formula": "FeSe2", "space_group": "Pnnm", "property": "Raman spectrum", "method": {"name": "harmonic modes at Γ, from force constants, Born charges and Raman tensors by perturbation theory in r²SCAN, with Placzek's formula for a powder's areas at 532 nm and 300 K, off resonance", "program": "The DFT code, with our own scripts for the modes, their symmetries and their areas", "known_error": "In our tests on 40 insulators, half of 110 measured Raman lines were met within 1.4%, and nine in ten within 7%; the line of largest area was the one that is measured strongest in 8 of 10 crystals (whose spectra we took from memory), and no efficiency was set against a measured one."}, "notes": ["Strongest means of largest area. Widths aren't calculated, and a narrow line may stand taller."], "caution": "Some of these results are doubtful; see the notes after them.", "structure": {"cell": {"a": 4.783, "b": 5.759, "c": 3.583}, "sites": [["Fe", "2a", 0, 0, 0], ["Se", "4g", 0.2133, 0.3697, 0]], "relaxed_in": "r²SCAN", "starting_structure": "a measured one from the Crystallography Open Database"}, "values": {"lines_allowed_by_symmetry": 6, "strongest_line_cm-1": 194, "strongest_line_percent_of_area": 84, "strongest_line_efficiency_1e-9_per_cm_per_sr": 41000, "total_efficiency_1e-9_per_cm_per_sr": 49000, "lines": [{"frequency_cm-1": 187, "symmetry": "B3g", "area_percent_of_strongest": "<1", "kinetic_energy_and_motion": "Se 100%"}, {"frequency_cm-1": 190, "symmetry": "B2g", "area_percent_of_strongest": 1, "kinetic_energy_and_motion": "Se 100%"}, {"frequency_cm-1": 194, "symmetry": "Ag", "area_percent_of_strongest": 100, "kinetic_energy_and_motion": "Se 100%"}, {"frequency_cm-1": 227, "symmetry": "Ag", "area_percent_of_strongest": 12, "kinetic_energy_and_motion": "Se 100%"}, {"frequency_cm-1": 243, "symmetry": "B1g", "area_percent_of_strongest": 2, "kinetic_energy_and_motion": "Se 100%"}, {"frequency_cm-1": 268, "symmetry": "B1g", "area_percent_of_strongest": 3, "kinetic_energy_and_motion": "Se 100%"}], "optical_modes_by_where_symmetry_allows_them": {"Raman": "2Ag + 2B1g + B2g + B3g", "infrared": "B1u + 3B2u + 3B3u", "neither Raman nor infrared": "2Au"}, "mean_electronic_permittivity": 18.06}, "ground_state": {"method": "r²SCAN", "program": "dft", "energy_above_hull_meV_per_atom": 21, "magnetic_order": "none"}, "notes_on_the_results": {"notes": ["In the vibration at 194 cm⁻¹, with the largest move of an atom taken as 0.1 Å, the first-order changes of length include +0.02 to +0.03 Å for Fe–Se (2.36 to 2.38 Å long) and −0.20 Å for Se–Se (2.53 Å long).", "With a least direct gap of only 1.31 eV in r²SCAN, the Raman strengths are rough, and in our test a gap of 1.2 eV gave ZnO the wrong strongest line. They grow fast as a gap narrows, so any error in the gap shows in them, and a laser of 2.33 eV that is near the real gap, or above it, gives other strengths, by resonance.", "A separate calculation of its harmonic spectrum, by frozen waves, found no imaginary mode at its own wavevectors.", "The remaining notes are on the crystal's structure and ground state.", "At its size, the gap in r²SCAN is typically 20 to 40% too narrow, by our tests, and can be under half the real one."]}, "run_times": {"this_property": ["r²SCAN DFPT Γ-point phonons, permittivity and Born charges with their ground state (6 atoms, 240 k-points, further k-points of its own for the field's response): 24 s on 16 vCPUs (AMD EPYC).", "r²SCAN DFPT Raman tensors and χ⁽²⁾ with their ground state (6 atoms, 140 k-points, 693-point k-mesh for the density and further k-points of its own for the field's response): 66 s on 16 vCPUs (AMD EPYC).", "Together these used 24 vCPU-minutes."]}}